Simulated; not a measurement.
{"formula": "Mg4Ag2In3", "space_group": "P-1", "property": "relaxed structure and formation energy", "method": {"name": "r²SCAN", "program": "dft", "known_error": "On alloys and other crystals with few anions or none in our tests, it missed measured formation enthalpies by 0.05 eV per atom and volumes by 1.5% on average. Its competing phases and elements may have used any of our builds. Put on one zero, their energies agreed within 0.13 meV per atom in nine of ten, but about one magnetic run in fifty ended in another state."}, "notes": ["The hull is built from a list of measured and predicted phases of these elements, in the same method. Most of those were relaxed by a learned potential and then loosely by DFT, which in a few left the potential's cell as it was.", "In our tests the cohesive energies of 22 transition metals missed by 0.4 eV per atom on average, and a compound carries its elements' errors in proportion.", "The states at the Fermi level are averaged over about 0.1 eV.", "A label such as Mg1 counts that element's sites, in the structure's order.", "The crystal's structure is within 0.1 Å of space group C2/m.", "The formation energy is relative to hcp Mg, fcc Ag and tetragonal In.", "Our list of phases has no other structure of this formula, so none was compared."], "values": {"formation_energy_eV_per_atom": -0.107, "energy_above_hull_meV_per_atom": 53, "cohesive_energy_eV_per_atom": 2.3, "band_gap_eV": 0.0, "states_at_fermi_level_per_eV_per_atom": 0.34, "unenhanced_sommerfeld_coefficient_mJ_per_K2_per_mol_of_atoms": 0.81, "density_g_per_cm3": 5.82, "volume_Å3_per_atom": 20.85, "magnetic_order": "none", "dimensions_of_bonding": 3, "is_polar": false, "nearest_neighbours_Å": {"Mg–In": 2.99, "Mg–Ag": 3.01}, "neighbours": {"Mg1": "6 In at 2.99 to 3.18 Å, 3 Ag (1 at 3.04, 1 at 3.05 and 1 at 3.10 Å) and 3 Mg (2 at 3.11 and 1 at 3.24 Å) [cuboctahedron]", "Mg2": "4 Ag at 3.01 to 3.15 Å, 4 In (1 at 3.05, 2 at 3.07 and 1 at 3.08 Å) and 4 Mg (1 at 3.07, 1 at 3.08 and 2 at 3.11 Å) [cuboctahedron]", "Ag": "7 Mg at 3.01 to 3.15 Å and 5 In (4 at 3.11 and 1 at 3.14 Å) [cuboctahedron]", "In1": "8 Mg at 2.99 to 3.08 Å and 4 Ag at 3.11 Å [cuboctahedron]", "In2": "6 Mg at 3.07 to 3.18 Å, 3 In (2 at 3.09 and 1 at 3.11 Å) and 3 Ag (2 at 3.11 and 1 at 3.14 Å) [cuboctahedron]"}, "lowest_mixture_of_other_formulas": [{"formula": "MgIn", "space_group": "P4/mmm", "share_of_atoms": 0.5, "formation_energy_eV_per_atom": -0.136, "structure_is_from": "the Materials Project"}, {"formula": "Mg5Ag6In", "space_group": "Immm", "share_of_atoms": 0.333, "formation_energy_eV_per_atom": -0.198, "structure_is_from": "Alexandria"}, {"formula": "MgAgIn", "space_group": "P-62m", "share_of_atoms": 0.167, "formation_energy_eV_per_atom": -0.159, "structure_is_from": "Alexandria"}], "energy_above_that_mixture_meV_per_atom": 53}, "structure": {"cell": {"a": 4.377, "b": 5.308, "c": 9.218, "alpha": 104.82, "beta": 90.1, "gamma": 114.08}, "sites": [["Mg", "2i", 0.0017, 0.005, 0.3252], ["Mg", "2i", 0.3313, 0.6627, 0.1078], ["Ag", "2i", 0.3313, 0.6612, 0.7813], ["In", "1a", 0, 0, 0], ["In", "2i", 0.3324, 0.6666, 0.4411]], "relaxed_in": "r²SCAN", "before_relaxation": {"source": "a calculated one from the Alexandria database", "space_group": "P-1", "cell": {"a": 4.387, "b": 5.25, "c": 9.606, "alpha": 104.73, "beta": 90.85, "gamma": 114.16}, "sites": [["Mg", "2i", 0.0029, 0.006, 0.323], ["Mg", "2i", 0.3339, 0.6668, 0.1098], ["Ag", "2i", 0.3291, 0.6608, 0.7859], ["In", "1a", 0, 0, 0], ["In", "2i", 0.3323, 0.6662, 0.4376]]}}, "notes_on_the_results": {"notes": ["DFT reaches this structure both by itself and after a learned potential has taken the relaxation's first steps. No distortion of lower symmetry was looked for, except any that an order of spins or orbitals brings, so the crystal may be unstable against one.", "No lower state came from starting with parallel or opposed spins."]}, "run_times": {"relaxation_and_ground_state": ["The learned potential PET-MAD, first guess at the structure, which DFT may not use (9 atoms): 10 s on 4 vCPUs (AMD EPYC).", "r²SCAN single point, 2 runs (9 atoms, 60 k-points, spin-polarised): 17 to 19 s each on 4 vCPUs (AMD EPYC).", "r²SCAN single point, 9 runs (light settings): from 6 s (9 atoms, 192 k-points) to 21 s (18 atoms, 96 k-points, spin-polarised) on 16 vCPUs (AMD EPYC), summing to 2.0 min.", "r²SCAN relaxation, 3 runs (9 atoms): from 10 s (90 k-points, 5 steps) to 32 s (486 k-points, 6 steps) on 16 vCPUs (AMD EPYC), summing to 67 s.", "r²SCAN single point with band energies (9 atoms, 280 k-points, bands at 658 k-points): 20 s on 16 vCPUs (AMD EPYC).", "Together these used 58 vCPU-minutes."]}}